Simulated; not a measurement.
{"formula": "Na3TlCe2Se6", "space_group": "C2/m", "property": "relaxed structure and formation energy", "method": {"name": "r²SCAN+rVV10", "program": "dft", "known_error": "On compounds with a large volume per atom in our tests, it missed measured formation enthalpies by 0.06 eV per atom and volumes by 1.7% on average. Its competing phases and elements may have used any of our builds. Put on one zero, their energies agreed within 0.13 meV per atom in nine of ten, but about one magnetic run in fifty ended in another state."}, "notes": ["A learned potential took the relaxation's first steps, and DFT finished it. No distortion of lower symmetry was looked for, except any that an order of spins or orbitals brings, so the crystal may be unstable against one.", "The values with spin–orbit coupling rest on a further run, with no atom moved and the spins started along c. All the others leave it out.", "The hull is built from a list of measured and predicted phases of these elements, in the same method. Most of those were relaxed by a learned potential and then loosely by DFT, which in a few left the potential's cell as it was.", "Without spin–orbit coupling, which lowers free atoms of Tl, Pb, Bi and Po, the cohesive energy is too high.", "The states at the Fermi level are averaged over about 0.1 eV.", "A label such as Na1 counts that element's sites, in the structure's order.", "The formation energy is relative to bcc Na, hcp Tl, fcc Ce and trigonal Se.", "Our list of phases has no other structure of this formula, so none was compared.", "r²SCAN leaves the 4f electron of trivalent Ce at the Fermi level, which can make an insulator a metal. A partly filled 4f shell has several states in r²SCAN, and a calculation can end in one that is up to 0.1 eV per atom above the lowest.", "r²SCAN+rVV10 can give a metal moments that are too large, or that the real one lacks, and can choose the wrong order.", "The moment on Ce is the spin alone, without the orbital moment, which opposes the spin and is usually larger."], "caution": "Some of these results are doubtful; see the notes after them.", "values": {"formation_energy_eV_per_atom": -1.508, "energy_above_hull_meV_per_atom": 37, "cohesive_energy_eV_per_atom": 4.06, "band_gap_eV": 0.0, "states_at_fermi_level_per_eV_per_atom": 1.0, "unenhanced_sommerfeld_coefficient_mJ_per_K2_per_mol_of_atoms": 2.36, "density_g_per_cm3": 5.36, "volume_Å3_per_atom": 26.52, "magnetic_order": "antiferromagnetic", "kind_of_order_is_decided_in_this_method": false, "net_moment_μB_per_formula_unit": 0.0, "formation_energy_with_spin_orbit_eV_per_atom": -1.501, "band_gap_with_spin_orbit_eV": 0.0, "states_at_fermi_level_with_spin_orbit_per_eV_per_atom": 1.0, "dimensions_of_bonding": 3, "is_polar": false, "nearest_neighbours_Å": {"Ce–Se": 2.91, "Tl–Se": 2.93, "Na–Se": 2.98}, "neighbours": {"Na1 and Na2": "6 Se at 2.98 to 3.06 Å [NaSe₆ octahedron, angles 87 to 93°]", "Tl": "6 Se (4 at 2.93 and 2 at 3.02 Å) [TlSe₆ octahedron]", "Ce": "6 Se at 2.91 to 2.98 Å [CeSe₆ octahedron, angles 86 to 92°]", "Se1": "3 Ce (2 at 2.95 and 1 at 2.98 Å) and 3 Na (2 at 3.04 and 1 at 3.06 Å)", "Se2": "2 Ce at 2.91 Å, 3 Na (2 at 3.00 and 1 at 3.03 Å) and 1 Tl at 3.02 Å", "Se3": "2 Tl at 2.93 Å, 1 Ce at 2.94 Å and 3 Na (1 at 2.98 and 2 at 3.01 Å)"}, "lowest_mixture_of_other_formulas": [{"formula": "Na2CeSe3", "space_group": "C2/m", "share_of_atoms": 0.692, "formation_energy_eV_per_atom": -1.663, "structure_is_from": "Alexandria"}, {"formula": "Tl4CeSe4", "space_group": "C2/m", "share_of_atoms": 0.173, "formation_energy_eV_per_atom": -0.947, "structure_is_from": "Alexandria"}, {"formula": "NaCeSe2", "space_group": "R-3m", "share_of_atoms": 0.077, "formation_energy_eV_per_atom": -1.948, "structure_is_from": "the Materials Project"}, {"formula": "TlCe2Se6", "space_group": "Immm", "share_of_atoms": 0.058, "formation_energy_eV_per_atom": -1.375, "structure_is_by_analogy": true}], "energy_above_that_mixture_meV_per_atom": 37}, "structure": {"cell": {"a": 18.505, "b": 4.198, "c": 8.426, "beta": 103.47}, "sites": [["Na", "2a", 0, 0, 0], ["Na", "4i", 0.3363, 0, 0.6703], ["Tl", "2c", 0, 0, 0.5], ["Ce", "4i", 0.3351, 0, 0.1768], ["Se", "4i", 0.1699, 0, 0.0721], ["Se", "4i", 0.1677, 0, 0.5861], ["Se", "4i", 0.4983, 0, 0.2558]], "relaxed_in": "r²SCAN+rVV10", "before_relaxation": {"source": "a calculated one from the Alexandria database", "space_group": "C2/m", "cell": {"a": 18.454, "b": 4.284, "c": 8.658, "beta": 100.6}, "sites": [["Na", "2a", 0, 0, 0], ["Na", "4i", 0.3435, 0, 0.6624], ["Tl", "2c", 0, 0, 0.5], ["Ce", "4i", 0.3348, 0, 0.1676], ["Se", "4i", 0.1725, 0, 0.0692], ["Se", "4i", 0.1761, 0, 0.6151], ["Se", "4i", 0.4875, 0, 0.2288]]}}, "notes_on_the_results": {"notes": ["Through its 6 Se, Na1 shares edges with 6 Na, 2 Tl and 4 Ce, and corners with 4 Tl and 2 Ce. Through its 6 Se, Na2 shares edges with 6 Na, 2 Tl and 4 Ce, and corners with 1 Tl and 5 Ce. Through its 6 Se, Tl shares edges with 6 Na, 2 Tl and 4 Ce, and corners with 6 Na. Through its 6 Se, Ce shares edges with 6 Na, 2 Tl and 4 Ce, and corners with 6 Na.", "The magnetic order is undecided, since the states that were compared may fill their orbitals differently.", "Any gap is under 0.05 eV, as the valence and conduction bands touch or nearly do."]}, "run_times": {"relaxation_and_ground_state": ["The learned potential PET-MAD, first guess at the structure, which DFT may not use (12 atoms): 8 s on 4 vCPUs (Intel Xeon).", "r²SCAN+rVV10 single point (12 atoms, 36 k-points, spin-polarised): 27 s on 4 vCPUs (Intel Xeon).", "r²SCAN+rVV10 single point, 18 runs: from 7 s (12 atoms, 120 k-points, light settings) to 97 s (24 atoms, 144 k-points, spin-polarised) on 16 vCPUs (Intel Xeon), summing to 9.3 min.", "r²SCAN+rVV10 relaxation, 2 runs (spin-polarised): 74 s (12 atoms, 144 k-points, 9 steps) and 2.4 min (24 atoms, 75 k-points, 7 steps) on 16 vCPUs (Intel Xeon).", "r²SCAN+rVV10 single point with band energies (24 atoms, 144 k-points, bands at 214 k-points, spin-polarised): 6.0 min on 16 vCPUs (Intel Xeon).", "r²SCAN+rVV10 single point with density of states (24 atoms, 36 k-points, 288-point k-mesh for the density of states, spin-polarised): 73 s on 16 vCPUs (Intel Xeon).", "r²SCAN+rVV10+SOC single point with density of states (24 atoms, 36 k-points, 288-point k-mesh for the density of states): 6.8 min on 16 vCPUs (Intel Xeon).", "Together these used 7.2 vCPU-hours."]}}